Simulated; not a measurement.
{"reaction": "Ru(iPr-amd)2 + H2O → Ru(OH)(iPr-amd) + HiPr-amd", "what": "Exchange of iPr-amd in bis(N,N'-diisopropylacetamidinato)ruthenium with H2O, in the gas", "ligands": {"iPr-amd": "N,N'-diisopropylacetamidinato", "OH": "hydroxo"}, "about": "Each species is calculated as one uncharged molecule in vacuum, in its lowest form found, whatever its form in a real solid, liquid or vapour. Molecules are chosen to fill series, and some have never been made.", "series": ["Exchange of iPr-amd in M(iPr-amd)2 with H2O, in the gas", "Exchange of X in RuX2 with H2O, in the gas"], "method": {"program": "The DFT code, in Gaussian basis sets, with all electrons and scalar relativity (X2C).", "structures": "Shapes, conformers and spins were searched with the learned potential OrbMol-v2. The lowest few of each spin were then relaxed in PBE0-D3(BJ), which also gave the harmonic vibrations. That used x2c-TZVPPall on C and H, and the energies' basis on other atoms.", "energies": "Single points on those structures, each with a search for lower electronic states, in x2c-TZVPPall (quadruple zeta from K on) with added diffuse functions, and with no counterpoise correction. Open shells are unrestricted, and so is a singlet where that lowers it. Each species has the spin that is lowest in ωB97M-V, which is the main method. ωB97M(2) is a double hybrid. Its second-order term can fail badly for a partly filled d shell, above all in the first row.", "thermal_terms": "An ideal gas at 1 bar, of rigid rotors with PBE0-D3(BJ)'s unscaled harmonic vibrations. The entropy of modes under about 100 cm⁻¹ is damped by Grimme's formula. Only one conformer counts, so entropies and free energies of floppy molecules are rough. All the methods share these terms, and the spin–orbit shift.", "charges_and_bond_orders": "Intrinsic charges and spin populations come from the DFT code's own form of intrinsic atomic orbitals, and bond orders are Wiberg–Mayer indices in similar orbitals.", "spin_orbit_coupling": "Its shift is that of self-consistent two-component PBE0, in a triple-zeta basis with spin–orbit core potentials on heavy atoms. A light degenerate radical has its first-order lowering instead, and a free F, Cl or Br atom has its hydride's shift plus that lowering (an atom's from the DFT code's built-in PBE atom)."}, "check_against_measurements": "This reaction counts as unchecked, as the check had too few cases like it. On 30 measured exchange enthalpies (nearly all the mean, per ligand, of replacing all of a centre's halides, methyls or hydrides with HF or water), ωB97M-V is off by a mean of 5 kJ/mol (11%), and passes the marks that were set beforehand.", "check_of_the_search": "Of 139 random reactions that were searched again, with 2.5 times the effort and other random starts, 0 of 263 species and 2 of 32 saddles came out over 4 kJ/mol lower. The largest fall in a barrier was 41 kJ/mol (13%). The reaction enthalpies moved by a mean of 0.1 kJ/mol (0.04%). That leaves out 1 whose repeat hadn't ended.", "products_less_reactants": {"enthalpy_at_298_K_kJ_per_mol": {"ωB97M-V": 115.6, "PBE0-D3(BJ)": 114.9, "r²SCAN-D4": 101.3, "ωB97M(2)": 123.5}, "agreement": "The 4 values agree on its sign. They span 22 kJ/mol, or 19% of ωB97M-V's.", "its_parts_kJ_per_mol": {"ωB97M-V electronic energy": 117.2, "spin–orbit shift": -0.2, "PBE0-D3(BJ) zero-point energy": 1.4, "heating to 298 K": -2.7}, "PBE0-D3(BJ)_entropy_at_298_K_J_per_mol_K": 85, "ωB97M-V_Gibbs_energy_at_1_bar_kJ_per_mol": {"298 K": 90, "500 K": 74, "700 K": 58}, "D3(BJ)_dispersion's_part_of_PBE0's_value_kJ_per_mol": 30.9}, "barrier": {"path": "One step, in the reactant's spin, in which one molecule of the co-reactant binds to the centre, and passes a hydrogen to the leaving ligand's donor atom. No other mechanism was searched, and one may be faster. Any complex of the two reactants isn't calculated here. Where a Lewis acid meets a base such as NH3 or H2O, the barrier from their complex can be higher by 100 kJ/mol or more.", "search": "It's the lowest found in 48 tries with the learned potential OrbMol-v2, refined in PBE0-D3(BJ). Only the potential's own saddle, which lies close by, was followed downhill to both sides. ", "check_against_measurements": "This kind of step is unchecked, as the check had no such case. A check on 9 measured activation energies (of β-hydride elimination from alkyls of B, Al and Ga, and of the decay of SiH4, Si2H6 and GeH4) missed its marks, as only 5 gave a saddle in PBE0. With ωB97M-V added for such saddles, 9 of the same cases give one, and ωB97M-V is off by a mean of 10 kJ/mol (6.3%), and most on Si2H6, whose saddle lies under its products. Its changes between like molecules are 83% off, and too few are clear for a verdict.", "notes": ["In enthalpy the saddle lies below the separate products, so parting those takes more than this barrier."], "from_the_separate_reactants_to_the_saddle_without_tunnelling": {"enthalpy_at_298_K_kJ_per_mol": {"ωB97M-V": 0.8, "PBE0-D3(BJ)": -6.3, "r²SCAN-D4": -12.9, "ωB97M(2)": 5.7}, "agreement": "The 4 values disagree on its sign. They span 19 kJ/mol.", "its_parts_kJ_per_mol": {"ωB97M-V electronic energy": 8.6, "spin–orbit shift": -0.2, "PBE0-D3(BJ) zero-point energy": -2.0, "heating to 298 K": -5.6}, "PBE0-D3(BJ)_entropy_at_298_K_J_per_mol_K": -155, "ωB97M-V_Gibbs_energy_at_1_bar_kJ_per_mol": {"298 K": 47, "500 K": 80, "700 K": 113}, "D3(BJ)_dispersion's_part_of_PBE0's_value_kJ_per_mol": -11.4}, "saddle_in_PBE0-D3(BJ)": {"imaginary_wavenumber_cm⁻¹": 446, "breaking": [{"bond": "O–H", "length_Å": 1.126, "order": 0.49}, {"bond": "Ru–N", "length_Å": 2.834, "order": 0.06}], "forming": [{"bond": "N–H", "length_Å": 1.379, "order": 0.36}, {"bond": "Ru–O", "length_Å": 2.137, "order": 0.34}], "moving_hydrogen's_intrinsic_charge_e": 0.33, "centre's_intrinsic_charge_e": 0.79, "atoms_Å": "Ru 0.000 0.000 0.000; C 2.024 2.759 2.744; C 1.010 3.507 1.885; C -0.172 3.965 2.723; N 0.525 2.661 0.821; C 1.124 2.554 -0.348; C 2.243 3.487 -0.728; N 0.726 1.564 -1.150; C 0.998 1.596 -2.578; C 0.349 2.805 -3.244; C 0.463 0.328 -3.217; H 1.557 1.873 3.178; H 2.397 3.389 3.556; H 2.877 2.425 2.149; H 1.498 4.403 1.478; H 0.157 4.601 3.547; H -0.886 4.525 2.117; H -0.693 3.102 3.144; H 2.696 3.216 -1.677; H 1.889 4.518 -0.791; H 3.018 3.458 0.039; H 2.081 1.635 -2.770; H 0.540 2.803 -4.319; H -0.732 2.771 -3.089; H 0.716 3.748 -2.839; H -0.624 0.288 -3.117; H 0.714 0.298 -4.279; H 0.870 -0.558 -2.735; C 3.436 -0.774 -1.079; C 2.605 -1.994 -0.718; C 2.405 -2.910 -1.920; N 1.348 -1.585 -0.133; C 0.805 -2.212 0.900; C 1.383 -3.421 1.566; N -0.288 -1.573 1.285; C -0.994 -1.769 2.525; C -0.506 -0.777 3.576; C -2.487 -1.615 2.286; H 4.414 -1.075 -1.459; H 2.938 -0.181 -1.845; H 3.580 -0.137 -0.205; H 3.175 -2.556 0.033; H 1.823 -3.791 -1.645; H 1.866 -2.393 -2.716; H 3.366 -3.243 -2.320; H 2.190 -3.138 2.246; H 0.627 -3.948 2.143; H 1.796 -4.111 0.830; H -0.807 -2.783 2.900; H -1.037 -0.912 4.521; H -0.680 0.243 3.225; H 0.564 -0.896 3.760; H -2.695 -0.617 1.896; H -2.837 -2.348 1.557; H -3.047 -1.753 3.214; O -1.560 1.347 0.564; H -0.713 2.053 0.789; H -1.996 1.696 -0.215"}}, "rates": {"method": "Transition-state theory for this one path, with no tunnelling or recrossing, for a free precursor molecule in 100 Pa of the co-reactant. It's capped where the step or its reverse would outrun the collisions of hard spheres 5 Å across. Where the two bind by over about 90 kJ/mol, most of the precursor can be held as their complex, and reacts more slowly than this. It's the forward rate alone, in the high-pressure limit, so a small molecule at a reactor's pressure can be far slower, and a surface far faster. The rates aren't checked against measurements, and an error of 10 kJ/mol changes one 8-fold at 300 °C. The methods share their entropies, whose error can be tenfold too, and isn't in the spread.", "200 °C": {"log10_of_the_rate_per_s": {"ωB97M-V": -1.8, "PBE0-D3(BJ)": -1.7, "r²SCAN-D4": -0.2, "ωB97M(2)": -2.7}, "spread_across_methods_in_powers_of_ten": 2.5, "in_ωB97M-V": {"set_by": "the products' parting", "ΔH_kJ_per_mol": 115, "log10_of_the_prefactor_of_exp(−ΔH/RT)_per_s": 10.8}}, "300 °C": {"log10_of_the_rate_per_s": {"ωB97M-V": 0.3, "PBE0-D3(BJ)": 0.4, "r²SCAN-D4": 1.6, "ωB97M(2)": -0.4}, "spread_across_methods_in_powers_of_ten": 2.0, "in_ωB97M-V": {"set_by": "the products' parting", "ΔH_kJ_per_mol": 114, "log10_of_the_prefactor_of_exp(−ΔH/RT)_per_s": 10.8}}, "400 °C": {"log10_of_the_rate_per_s": {"ωB97M-V": 1.7, "PBE0-D3(BJ)": 1.9, "r²SCAN-D4": 2.8, "ωB97M(2)": 1.2}, "spread_across_methods_in_powers_of_ten": 1.6, "in_ωB97M-V": {"set_by": "the saddle", "ΔH_kJ_per_mol": 1, "log10_of_the_prefactor_of_exp(−ΔH/RT)_per_s": 1.8}}}, "species": [{"species": "Ru(iPr-amd)2", "name": "bis(N,N'-diisopropylacetamidinato)ruthenium", "formula": "C16H34N4Ru", "spin": "triplet", "⟨S²⟩_in_ωB97M-V": 2.007, "spins_tried": ["singlet", "triplet", "quintet"], "electronic_energies_of_other_low_spins_over_this_one_kJ_per_mol": {"broken-symmetry singlet (a mixture of spins, with ⟨S²⟩ = 0.92 in ωB97M-V)": {"ωB97M-V": 38.6, "PBE0-D3(BJ)": 34.0, "r²SCAN-D4": 30.6, "ωB97M(2)": 34.6}}, "starts_relaxed": {"by the learned potential": 126, "by DFT, until clearly higher": 7}, "in_PBE0-D3(BJ)": {"bonds_to_the_centre": [{"ligand": "iPr-amd", "count": 2, "binds": "by 2 of its 2 possible donor atoms", "distances_Å": {"Ru–N": [2.071, 2.082]}, "sum_of_those_bonds'_orders": 0.98, "ligand's_intrinsic_charge_e": -0.34}], "angles_degrees": {"N–Ru–N": [63, 116, 117, 177]}, "centre's_charge_e": {"intrinsic": 0.68, "Bader": 0.98}, "centre's_intrinsic_spin_population": 1.85, "dipole_moment_D": 0.11, "highest_filled_level_eV": -4.79, "orbital_gap_eV": 3.63, "zero_point_energy_kJ_per_mol": 1286.3, "entropy_at_298_K_J_per_mol_K": 741, "strongest_harmonic_infrared_bands_[cm⁻¹,km/mol]": [[1250, 189], [1462, 146], [1537, 218], [1569, 677], [3059, 118]], "atoms_Å": "Ru 0.000 0.000 0.000; C -0.239 2.466 2.952; C -0.733 2.872 1.576; C -2.254 2.919 1.502; N -0.179 1.995 0.569; C 0.112 2.407 -0.654; C -0.114 3.792 -1.183; N 0.612 1.416 -1.383; C 0.869 1.575 -2.797; C -0.305 1.068 -3.625; C 2.176 0.905 -3.182; H -0.588 1.469 3.212; H -0.600 3.162 3.712; H 0.852 2.456 2.976; H -0.355 3.886 1.401; H -2.671 3.537 2.300; H -2.583 3.328 0.544; H -2.669 1.914 1.586; H -0.749 3.758 -2.069; H -0.589 4.436 -0.450; H 0.835 4.245 -1.478; H 0.990 2.643 -3.012; H -0.096 1.139 -4.695; H -0.521 0.028 -3.378; H -1.206 1.646 -3.412; H 2.130 -0.169 -3.008; H 2.397 1.068 -4.239; H 2.999 1.304 -2.587; C 2.559 -2.499 -1.260; C 1.076 -2.809 -1.419; C 0.610 -2.672 -2.858; N 0.276 -1.980 -0.544; C -0.111 -2.408 0.652; C 0.129 -3.802 1.151; N -0.699 -1.438 1.334; C -1.223 -1.629 2.668; C -0.158 -1.387 3.729; C -2.450 -0.760 2.877; H 3.164 -3.086 -1.955; H 2.745 -1.440 -1.442; H 2.893 -2.717 -0.244; H 0.924 -3.858 -1.139; H -0.449 -2.922 -2.941; H 0.742 -1.653 -3.215; H 1.178 -3.338 -3.512; H 1.192 -4.040 1.107; H -0.205 -3.930 2.177; H -0.396 -4.525 0.524; H -1.564 -2.667 2.762; H -0.573 -1.476 4.736; H 0.270 -0.390 3.616; H 0.659 -2.105 3.630; H -2.192 0.295 2.814; H -3.198 -0.968 2.111; H -2.891 -0.946 3.858"}}, {"species": "H2O", "name": "water", "formula": "H2O", "smiles": "O", "spin": "singlet"}, {"species": "Ru(OH)(iPr-amd)", "name": "(N,N'-diisopropylacetamidinato)(hydroxo)ruthenium", "formula": "C8H18N2ORu", "spin": "triplet", "⟨S²⟩_in_ωB97M-V": 2.008, "spins_tried": ["singlet", "triplet", "quintet"], "electronic_energies_of_other_low_spins_over_this_one_kJ_per_mol": {"broken-symmetry singlet (a mixture of spins, with ⟨S²⟩ = 0.70 in ωB97M-V)": {"ωB97M-V": 27.5, "PBE0-D3(BJ)": 28.4, "r²SCAN-D4": 28.4, "ωB97M(2)": 24.9}}, "starts_relaxed": {"by the learned potential": 106, "by DFT, until clearly higher": 8}, "in_PBE0-D3(BJ)": {"bonds_to_the_centre": [{"ligand": "OH", "count": 1, "distances_Å": {"Ru–O": 1.904}, "bond_order": 0.78, "relaxed_force_constant_N_per_m": 311, "ligand's_intrinsic_charge_e": -0.5}, {"ligand": "iPr-amd", "count": 1, "binds": "by 2 of its 2 possible donor atoms", "distances_Å": {"Ru–N": [1.975, 2.064]}, "sum_of_those_bonds'_orders": 1.24, "ligand's_intrinsic_charge_e": -0.18}], "angles_degrees": {"N–Ru–N": [64], "N–Ru–O": [122, 171]}, "centre's_charge_e": {"intrinsic": 0.68, "Bader": 0.94}, "centre's_intrinsic_spin_population": 1.82, "dipole_moment_D": 4.4, "highest_filled_level_eV": -5.07, "orbital_gap_eV": 3.57, "zero_point_energy_kJ_per_mol": 674.9, "entropy_at_298_K_J_per_mol_K": 548, "strongest_harmonic_infrared_bands_[cm⁻¹,km/mol]": [[619, 238], [1454, 112], [1520, 210], [1584, 165], [3126, 108]], "atoms_Å": "Ru 0.000 0.000 0.000; O 1.861 0.374 -0.147; H 2.399 0.207 -0.920; C -0.191 1.510 -3.298; C -1.322 1.674 -2.300; C -1.222 3.007 -1.572; N -1.301 0.559 -1.377; C -2.353 0.119 -0.679; C -3.760 0.554 -0.919; N -1.925 -0.698 0.260; C -2.747 -1.278 1.296; C -2.099 -2.565 1.775; C -2.950 -0.300 2.446; H -0.195 2.322 -4.026; H 0.767 1.523 -2.773; H -0.276 0.561 -3.828; H -2.273 1.639 -2.846; H -2.041 3.140 -0.864; H -0.284 3.049 -1.013; H -1.242 3.838 -2.280; H -4.466 -0.082 -0.391; H -3.902 1.581 -0.577; H -3.989 0.527 -1.985; H -3.728 -1.530 0.875; H -2.706 -3.042 2.546; H -1.113 -2.353 2.196; H -1.969 -3.263 0.948; H -1.982 -0.014 2.865; H -3.450 0.610 2.110; H -3.550 -0.750 3.240"}}, {"species": "HiPr-amd", "name": "N,N'-diisopropylacetamidine", "formula": "C8H18N2", "smiles": "CC(=NC(C)C)NC(C)C", "spin": "singlet"}], "run_times": ["search over shapes, conformers and spins, with the learned potential OrbMol-v2, 4 runs (3 to 55 atoms): 13 to 3,113 s each on 4 vCPUs (AMD EPYC).", "PBE0-D3(BJ) relaxations and vibrations, in the DFT code (55 atoms): 5,878 s on 32 vCPUs (AMD EPYC).", "single points in four functionals, with PBE0's charges and bond orders, in the DFT code, 3 runs (55 to 58 atoms): 777 to 1,194 s each on 32 vCPUs (AMD EPYC).", "PBE0-D3(BJ) relaxations and vibrations, in the DFT code (3 atoms): 7 s on 4 vCPUs (AMD EPYC).", "single points in four functionals, with PBE0's charges and bond orders, in the DFT code (3 atoms): 13 s on 4 vCPUs (AMD EPYC).", "PBE0-D3(BJ) relaxations and vibrations, in the DFT code, 2 runs (28 to 30 atoms): 95 to 4,951 s each on 16 vCPUs (AMD EPYC).", "single points in four functionals, with PBE0's charges and bond orders, in the DFT code, 3 runs (28 to 30 atoms): 60 to 856 s each on 16 vCPUs (AMD EPYC).", "PBE0 single points without and with spin–orbit coupling, in the DFT code, 2 runs (55 to 58 atoms): 702 to 916 s each on 16 vCPUs (AMD EPYC).", "PBE0 single points without and with spin–orbit coupling, in the DFT code (3 atoms): 3 s on 4 vCPUs (AMD EPYC).", "PBE0 single points without and with spin–orbit coupling, in the DFT code, 2 runs (28 to 30 atoms): 14 to 434 s each on 8 vCPUs (AMD EPYC).", "search for the saddle point, with the learned potential OrbMol-v2 (58 atoms): 6,595 s on 4 vCPUs (AMD EPYC).", "PBE0-D3(BJ) saddle search and vibrations, in the DFT code (58 atoms): 2,745 s on 32 vCPUs (AMD EPYC)."]}